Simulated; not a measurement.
{"formula": "YbCr2Si2", "space_group": "I4/mmm", "property": "a calculation that gave no result", "of": {"calculation": "the spins' linear response", "settings": {"transition": "Curie", "functional": "r2SCAN"}}, "method": {"name": "the spins' linear response, for the crystal as relaxed in r²SCAN", "program": "dft"}, "notes": ["The remaining notes are on the crystal's structure and ground state.", "r²SCAN binds trivalent Yb too weakly, by about 0.6 eV for each Yb atom beyond its usual error, and divalent YbCl₂ by 0.4, in our tests against measurement. It also puts Yb's filled 4f levels too high, which narrows the gap of a compound of divalent Yb or closes it.", "r²SCAN can give a metal moments that are too large, or that the real one lacks, and can choose the wrong order.", "r²SCAN's large moments on Cr made several metals' volumes over 5% too large in our tests."], "caution": "The crystal's structure or ground state is in some doubt; see the notes after the results.", "structure": {"cell": {"a": 3.955, "c": 10.826}, "sites": [["Yb", "2a", 0, 0, 0], ["Cr", "4d", 0, 0.5, 0.25], ["Si", "4e", 0, 0, 0.3908]], "relaxed_in": "r²SCAN", "starting_structure": "a calculated one from the Materials Project"}, "ground_state": {"method": "r²SCAN", "program": "dft", "energy_above_hull_meV_per_atom": 0, "magnetic_order": "ferrimagnetic"}, "notes_on_the_results": {"notes": ["The calculation in r²SCAN gave no ordering temperature. The response couldn't be completed, as happens where a moment dies on the finer mesh or the state is unstable, so there are no values.", "The remaining notes are on the crystal's structure and ground state.", "Spin–orbit coupling takes the ground state's density of states at the Fermi level from 0.98 to 1.57 per eV per atom. So large a change may come from a sharp peak, and is then unreliable."]}, "run_times": {"this_calculation": ["r²SCAN single point (5 atoms, 200 k-points, spin-polarised, light settings): 7 s on 4 vCPUs (AMD EPYC).", "r²SCAN single point with exchange couplings, stopped by an error (5 atoms, 1,125 k-points, spin-polarised): 1.9 min on 16 vCPUs (AMD EPYC).", "Together these used 31 vCPU-minutes."]}}